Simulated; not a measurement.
{"formula": "GaZrSbO6", "space_group": "P4_2nm", "property": "lattice thermal conductivity", "of": {"temperature_K": 600}, "method": {"name": "the phonons' Boltzmann equation with three-phonon, four-phonon and isotope scattering, and wave-like tunnelling between branches, on forces from r²SCAN", "program": "The DFT code, phono3py 4.13 and FourPhonon 1.3, with our own scripts for the force constants", "known_error": "In our test of r²SCAN near 300 K on 44 crystals that are bonded in three dimensions, it lay typically 13% above single crystals' measured values and 50% above polycrystals', and one in ten was off by a factor of 2."}, "notes": ["The crystal is taken as perfectly ordered, and any mixing of its elements on one kind of site, as in a solid solution, would usually lower the conductivity, and greatly if their masses differ widely.", "The conductivity is a mean over directions, for the perfect lattice as it is at 0 K, whether or not that survives to this temperature.", "The force constants were fitted to the forces in 78 randomly displaced supercells, with Born charges found by perturbation theory with r²SCAN.", "The strongest bonds set the cubic forces' share, which says little of a loosely held atom.", "The carriers' medians are weighted by the heat that each mode carries, and that of the free path needn't be the product of the other two. These medians follow whichever modes still carry the heat, so more scattering can raise them.", "Branches are counted from the lowest at each wavevector.", "The phonons' mesh has 405 wavevectors, and a listed mode's share of the heat is that of all its equivalent wavevectors together. The modes nearest Γ also stand for the longer waves that the mesh misses, so their shares, and those of the lowest frequencies, depend on the mesh.", "Tunnelling between branches is in the conductivity, and is left out of the shares of the heat and of the medians.", "Wavevectors q are in the reciprocal axes of the conventional cell.", "The values leave out spin–orbit coupling.", "The remaining notes are on the crystal's structure and ground state.", "The gap in r²SCAN is typically 20 to 30% too narrow, by our tests."], "structure": {"cell": {"a": 4.706, "c": 9.338}, "sites": [["Ga", "2a", 0, 0, 0], ["Zr", "2a", 0, 0, 0.3316], ["Sb", "2a", 0, 0, 0.6668], ["O", "4c", 0.1866, 0.1866, 0.8327], ["O", "4c", 0.1992, 0.1992, 0.5075], ["O", "4c", 0.2007, 0.2007, 0.161]], "relaxed_in": "r²SCAN", "starting_structure": "a calculated one from the Alexandria database"}, "values": {"conductivity_W_per_m_K": 5.3, "conductivity_by_axis_W_per_m_K": {"a": 5.2, "b": 5.2, "c": 5.6}, "isotopically_pure_conductivity_W_per_m_K": 5.4, "conductivity_in_100_nm_grains_W_per_m_K": 4.2, "frequency_below_which_heat_is_carried_in_100_nm_grains_cm-1": {"50%": 98, "90%": 264}, "percent_of_heat_by_the_lowest_three_branches_in_100_nm_grains": 55, "lattice_thermal_diffusivity_mm2_per_s": 1.6, "isochoric_heat_capacity_MJ_per_m3_K": 3.31, "heat_carriers": {"median_free_path_nm": 14, "median_speed_km_per_s": 3.7, "median_lifetime_ps": 3.5, "percent_of_heat_capacity_that_carries_half_the_heat": 0.78}, "frequency_below_which_heat_is_carried_cm-1": {"50%": 81, "90%": 244}, "percent_of_heat_by_frequency_cm-1": {"0 to 50": 19, "50 to 100": 42, "100 to 150": 18, "150 to 200": 7, "200 to 250": 5, "250 to 300": 3, "300 to 350": 2, "over 350": 4}, "percent_of_heat_by_branch": {"1": 26, "2": 16, "3": 22, "4": 5, "5": 4, "6": 2, "7 to 54": 25}, "modes_that_carry_the_most_heat": [{"branch": 3, "at": "q = (1/9, 0, 1/5)", "equivalent_wavevectors": 8, "frequency_cm-1": 80, "speed_km_per_s": 7.3, "lifetime_ps": 7.7, "percent_of_heat": 5.8}, {"branch": 3, "at": "q = (0, 0, 1/5)", "equivalent_wavevectors": 2, "frequency_cm-1": 59, "speed_km_per_s": 8.2, "lifetime_ps": 19, "percent_of_heat": 4.9}, {"branch": 3, "at": "q = (1/9, 0, 0)", "equivalent_wavevectors": 4, "frequency_cm-1": 52, "speed_km_per_s": 6.5, "lifetime_ps": 13, "percent_of_heat": 4.7}, {"branch": 1, "at": "q = (1/9, 0, 0)", "equivalent_wavevectors": 4, "frequency_cm-1": 32, "speed_km_per_s": 4.0, "lifetime_ps": 30, "percent_of_heat": 4.0}, {"branch": 1, "at": "q = (1/9, 0, 1/5)", "equivalent_wavevectors": 8, "frequency_cm-1": 41, "speed_km_per_s": 3.7, "lifetime_ps": 17, "percent_of_heat": 3.3}, {"branch": 1, "at": "q = (1/9, 1/9, 0)", "equivalent_wavevectors": 4, "frequency_cm-1": 31, "speed_km_per_s": 2.7, "lifetime_ps": 47, "percent_of_heat": 2.4}, {"branch": 2, "at": "q = (1/9, 0, 1/5)", "equivalent_wavevectors": 8, "frequency_cm-1": 51, "speed_km_per_s": 4.7, "lifetime_ps": 7.0, "percent_of_heat": 2.2}, {"branch": 1, "at": "q = (2/9, 1/9, 0)", "equivalent_wavevectors": 8, "frequency_cm-1": 63, "speed_km_per_s": 5.4, "lifetime_ps": 6.4, "percent_of_heat": 2.1}], "heat_capacity_weighted_anharmonic_linewidth_percent_of_frequency": 4.0, "cubic_forces_at_classical_thermal_displacements_percent_of_harmonic": 19, "four_phonon_percent_of_heat_carrying_phonons_scattering": 8, "tunnelling_percent_of_conductivity": 17}, "ground_state": {"method": "r²SCAN", "program": "dft", "energy_above_hull_meV_per_atom": 49, "magnetic_order": "none"}, "notes_on_the_results": {"notes": ["The conductivity would be 7% higher without four-phonon scattering, and 1% higher in the relaxation-time approximation.", "Our own correction for the longest sound waves, which phono3py's mesh samples poorly, gives 12% of the conductivity.", "The grains' walls are taken to scatter every phonon. The conductivity in grains includes 0.90 W/(m K) of tunnelling, which was calculated again with the walls' scattering added to the modes' widths.", "Tunnelling isn't calculated again for the mean values without four-phonon scattering and with one isotope of each element, but is held at 0.89 W/(m K).", "By the fitted force constants, the lowest optical mode at Γ is 86 cm⁻¹, moving the atoms mostly perpendicular to c, with 64% of its kinetic energy on Zr and 23% on Sb; and the lowest mode of the waves that double the cell, at Z, is 59 cm⁻¹, moving the atoms mostly perpendicular to c, with 42% of its kinetic energy on Zr, 27% on Sb, 15% on Ga and 15% on O. A mode can be low because its atoms are heavy, so these shares needn't show which atom is held most loosely.", "A separate calculation of its harmonic spectrum, by frozen waves, found no imaginary mode at its own wavevectors."]}, "run_times": {"this_property": ["Drawing of randomly displaced supercells: 2 s on 4 vCPUs (AMD EPYC).", "r²SCAN single point, 22 runs: from 18 s (54 atoms, 6 k-points) to 25 s (54 atoms, 2×2×2 k-mesh) on 4 vCPUs (AMD EPYC), summing to 8.1 min.", "r²SCAN single point, 60 runs: from 8 s (72 atoms, 2×2×2 k-mesh) to 29 s (90 atoms, 2×2×2 k-mesh) on 16 vCPUs (AMD EPYC), summing to 14 min.", "r²SCAN DFPT permittivity and Born charges with their ground state (18 atoms, 75 k-points, further k-points of its own for the field's response): 15 s on 16 vCPUs (AMD EPYC).", "phono3py and FourPhonon, phonon Boltzmann transport with three-phonon scattering and randomly sampled four-phonon processes, after a fit of force constants to given forces (18 atoms, 405 three-phonon q-points): 2.9 min on 16 vCPUs (AMD EPYC).", "Together these used 5.2 vCPU-hours."]}}